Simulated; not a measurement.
{"formula": "Na2B8O13", "space_group": "P2_1/c", "property": "relaxed structure and ground state", "method": {"name": "r²SCAN+D3", "program": "dft", "in_general": "The crystal is relaxed with density functional theory in a plane-wave PAW code, using r²SCAN+D3, with spin. That is r²SCAN, a meta-GGA functional, with the D3(BJ) correction for dispersion forces. DFT starts from a learned potential's guess (PET-MAD or PET-OMat) where that lies near the starting structure, and from the starting structure too where the guess goes far. A few collinear magnetic orders are tried wherever a moment survives, and the relaxation keeps the starting symmetry unless such an order lowers it. All this is at 0 K, for perfectly ordered crystals, without zero-point energy, spin–orbit coupling or a Hubbard U. D3 adds an attraction between pairs of atoms, whose strength goes by their elements and their numbers of neighbours. It is used with Becke–Johnson damping and without its three-body term. D4 has one, but its pair terms differ too, since they depend on charges and have other fitted numbers. In the binding between layers, chains or molecules, that difference outweighed the triples in about half of 38 crystals that we compared. For some elements the pairs' strength can change abruptly with the number of neighbours, which put steps of up to 75 meV per atom in the energies of their measured crystals as we scaled the cells. Such steps turned up with Cr, Mn, Fe, Co, Ni, Ge, Mo, Tc, Ru, Pd, In, Sn, W, Re, Tl and Pb, though seldom with some of them."}, "values": {"volume_Å3_per_atom": 10.2, "density_g_per_cm3": 2.41, "formation_energy_eV_per_atom": -2.579, "band_gap_eV": 6.26, "least_direct_gap_eV": 6.26, "magnetic_order": "none"}, "structure": {"cell": {"a": 8.308, "b": 17.687, "c": 6.464, "beta": 98.76}, "sites": [["Na", "4e", 0.0138, 0.1341, 0.3949], ["Na", "4e", 0.4357, 0.5994, 0.4576], ["B", "4e", 0.0334, 0.6723, 0.522], ["B", "4e", 0.1788, 0.0821, 0.9186], ["B", "4e", 0.1939, 0.0122, 0.5744], ["B", "4e", 0.2189, 0.2188, 0.9042], ["B", "4e", 0.2612, 0.5049, 0.7278], ["B", "4e", 0.2686, 0.7459, 0.9612], ["B", "4e", 0.3194, 0.6076, 0.9867], ["B", "4e", 0.4622, 0.2003, 0.4373], ["O", "4e", 0.029, 0.1025, 0.0038], ["O", "4e", 0.0536, 0.231, 0.9065], ["O", "4e", 0.1318, 0.062, 0.6991], ["O", "4e", 0.1788, 0.6884, 0.453], ["O", "4e", 0.1862, 0.0357, 0.3683], ["O", "4e", 0.2082, 0.6754, 0.9531], ["O", "4e", 0.2507, 0.558, 0.1318], ["O", "4e", 0.2739, 0.0228, 0.0351], ["O", "4e", 0.2865, 0.1501, 0.9215], ["O", "4e", 0.2997, 0.2146, 0.3831], ["O", "4e", 0.333, 0.5726, 0.7865], ["O", "4e", 0.435, 0.7415, 0.48], ["O", "4e", 0.4801, 0.6309, 0.0916]], "relaxed_in": "r²SCAN+D3", "starting_structure": "a measured one from the Crystallography Open Database", "before_relaxation": {"space_group": "P2_1/c", "cell": {"a": 8.429, "b": 17.796, "c": 6.542, "beta": 96.49}, "sites": [["Na", "4e", 0.0367, 0.1374, 0.4181], ["Na", "4e", 0.4234, 0.5994, 0.459], ["B", "4e", 0.0231, 0.6733, 0.5148], ["B", "4e", 0.1859, 0.0818, 0.9384], ["B", "4e", 0.199, 0.0115, 0.5938], ["B", "4e", 0.2327, 0.216, 0.9183], ["B", "4e", 0.2561, 0.5058, 0.7429], ["B", "4e", 0.2626, 0.7448, 0.9731], ["B", "4e", 0.3181, 0.6079, 0.9918], ["B", "4e", 0.4724, 0.2023, 0.4463], ["O", "4e", 0.0363, 0.1046, 0.0232], ["O", "4e", 0.0693, 0.2287, 0.9068], ["O", "4e", 0.1474, 0.0622, 0.7236], ["O", "4e", 0.171, 0.691, 0.4608], ["O", "4e", 0.1824, 0.0334, 0.3888], ["O", "4e", 0.2062, 0.6745, 0.969], ["O", "4e", 0.2563, 0.5578, 0.1435], ["O", "4e", 0.2702, 0.0218, 0.0526], ["O", "4e", 0.2964, 0.148, 0.9417], ["O", "4e", 0.3143, 0.2179, 0.403], ["O", "4e", 0.3257, 0.573, 0.7921], ["O", "4e", 0.4237, 0.7405, 0.4891], ["O", "4e", 0.4761, 0.6324, 0.0766]]}}, "measured": ["The calculation began from the structure of COD 8103738 (Zeitschrift fuer Kristallographie (149,1979-) 217 444 2002)."], "notes_on_the_results": {"notes": ["Relaxed Na₂B₈O₁₃: space group P2_1/c, 92 atoms in the primitive cell, 10.20 Å³ per atom, 2.41 g/cm³", "Neighbours: Na1 has 8 O at 2.28 to 2.78 Å. Na2 has 8 O at 2.46 to 2.76 Å. B1, B3, B4, B5, B6 and B8 have 3 O at 1.33 to 1.39 Å. B2 and B7 have 4 O at 1.45 to 1.51 Å. O1, O2, O3, O11, O12 and O13 have 2 B at 1.34 to 1.48 Å (117 to 132° apart) and 1 Na at 2.41 to 2.61 Å. O4, O7 and O8 have 2 B at 1.36 to 1.46 Å (122 to 131° apart) and 2 Na at 2.52 to 2.76 Å. O5 has 2 B at 1.38 and 1.39 Å (121° apart) and 1 Na at 2.28 Å. O6 and O9 have 2 B (1 at 1.33 to 1.34 and 1 at 1.50 to 1.51 Å) (119 to 121° apart) and 1 Na at 2.34 to 2.49 Å. O10 has 2 B at 1.37 Å (128° apart) and 1 Na at 2.78 Å. The shortest Na–B distance is 2.75 Å and Na–Na 3.69 Å.", "Formation energy: −2.579 eV per atom, from bcc Na (space group Im-3m), α-rhombohedral B (space group R-3m) and O₂ molecules.", "Magnetism: no moments survive from a start with parallel spins.", "Band gap (r²SCAN+D3): 6.26 eV, direct, at Γ."]}, "run_times": {"this_calculation": ["The learned potential PET-MAD, first guess at the structure, which DFT may not use (92 atoms): 47 s on 4 vCPUs (AMD EPYC).", "r²SCAN+D3 single point, 2 runs (92 atoms): 30 s (12 k-points, spin-polarised) and 39 s (48 k-points) on 16 vCPUs (Intel Xeon).", "r²SCAN+D3 relaxation (92 atoms, 12 k-points, 8 steps): 33 s on 16 vCPUs (Intel Xeon).", "r²SCAN+D3 single point with band energies, 2 runs (92 atoms, 12 k-points): 33 s (bands at 5 k-points) and 50 s (bands at 42 k-points) on 16 vCPUs (Intel Xeon).", "s-dftd3, D3 dispersion energies at several volumes (92 atoms): 1 s on 4 vCPUs (AMD EPYC).", "Together these used 53 vCPU-minutes."]}}